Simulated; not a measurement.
{"formula": "GaAl7N8", "space_group": "Cm", "property": "thermal expansion", "method": {"name": "the quasi-harmonic approximation to first order (Grüneisen's relation), by finite displacements in r²SCAN", "program": "The DFT code for the forces and stresses, with our own scripts for the phonons and their sums", "known_error": "In our test of r²SCAN on 31 insulators without moments, mostly simple and all bonded in three dimensions, the mean coefficient near 300 K was typically 9% from the measured one, and nine in ten were within 20%, while the seven whose axes were compared, all uniaxial, were typically 1 × 10⁻⁶/K off along an axis and 4 at worst, which a crystal that expands more may exceed."}, "notes": ["The phonons are frozen waves at 3 special wavevectors, in supercells of up to 64 atoms, with the crystal pulled and pushed by up to 0.8%.", "The modes and the stiffness are kept as at 0 K, so above 300 K a real crystal's coefficient usually rises further than these do.", "The full quasi-harmonic approximation, which lets the crystal soften as it swells and here, as a simplification, takes each frequency as a straight line in the strain, tends to overshoot in insulators.", "The listed modes are at the volume of 0 K, and their Grüneisen parameters are for pressure from all sides. A single mode's is less sure than a group's, above all at a low frequency.", "Left out are defects, melting and other changes of phase, and any anharmonicity beyond the modes' shift with strain.", "A mean coefficient is over the directions, and at one temperature unless a range is named. The bulk moduli are Reuss's bound. Those at 0 and 300 K are the static lattice's at those temperatures' volumes, so they have only the softening that comes from swelling. The modes are grouped by frequency, and their Grüneisen parameters are weighted by heat capacity. Those, the thermal pressures and any compliances are at the volume of 0 K with zero-point motion, and the mean coefficient is the thermal pressure over three times the modulus there.", "Wavevectors q are in the reciprocal axes of the conventional cell.", "The remaining notes are on the crystal's structure and ground state.", "The gap in r²SCAN is typically 20 to 30% too narrow, by our tests."], "caution": "Some of these results are doubtful; see the notes after them.", "structure": {"cell": {"a": 10.018, "b": 6.231, "c": 7.364, "beta": 132.88}, "sites": [["Ga", "2a", 0, 0, 0], ["Al", "2a", 0.0854, 0, 0.6667], ["Al", "2a", 0.5012, 0, 0.0005], ["Al", "2a", 0.5827, 0, 0.666], ["Al", "4b", 0.2511, 0.2502, 0.5007], ["Al", "4b", 0.3348, 0.2494, 0.1681], ["N", "2a", 0.3109, 0, 0.0007], ["N", "2a", 0.3929, 0, 0.6667], ["N", "2a", 0.8053, 0, 1], ["N", "2a", 0.8928, 0, 0.6602], ["N", "4b", 0.0613, 0.2506, 0.5007], ["N", "4b", 0.1471, 0.2547, 0.1709]], "relaxed_in": "r²SCAN", "starting_structure": "an ordered model of a disordered alloy, made by putting other elements into a structure from the Materials Project or the Crystallography Open Database and relaxing it with the learned potential PET-OMat"}, "values": {"mean_linear_expansion_at_300_K_1e-6_per_K": 3.1, "expansion_by_axis_at_300_K_1e-6_per_K": {"a": 2.7, "b": 3.2, "c": 3.1}, "principal_expansions_at_300_K_1e-6_per_K": [2.7, 3.2, 3.5], "mean_linear_expansion_by_temperature_1e-6_per_K": {"100 K": null, "200 K": 1.7, "300 K": 3.1, "400 K": 4.1, "500 K": 4.7, "700 K": 5.3, "1000 K": 5.7, "1300 K": 5.8}, "mean_linear_expansion_from_300_to_1000_K_1e-6_per_K": 4.9, "fully_quasi_harmonic_expansion_at_300_K_1e-6_per_K": 3.2, "mean_gruneisen_parameter_at_300_K": 0.79, "mean_frequency_by_third_of_the_modes_cm-1": {"lowest": 268, "middle": 553, "highest": 718}, "gruneisen_parameter_by_third_of_the_modes": {"lowest": 0.3, "middle": 1.2, "highest": 1.3}, "part_of_mean_expansion_by_third_of_the_modes_1e-6_per_K": {"lowest": 0.5, "middle": 1.4, "highest": 1.2}, "thermal_pressure_at_300_K_MPa_per_K": 1.9, "zero_point_swelling_percent_of_volume": 0.79, "volume_at_300_K_Å3_per_atom": 10.62, "density_at_300_K_g_per_cm3": 3.62, "static_bulk_modulus_GPa": 209, "bulk_modulus_at_0_K_GPa": 204, "bulk_modulus_at_300_K_GPa": 203, "heat_capacity_at_constant_pressure_at_300_K_J_per_K_mol_atoms": 15.4, "specific_heat_at_300_K_J_per_g_K": 0.665, "calculated_wavevectors": [{"at": "q = (0, 0, 1/4)", "percent_of_zone": 25.0, "modes_as_cm-1_and_gruneisen_parameter": [[87, 0.2], [88, -0.1], [153, 0.9], [190, -0.14], [205, 0.15], [232, 0.35], [241, -0.08], [268, 0.21], [268, -0.09], [272, -0.13], [279, 0.02], [314, 0.34], [315, 0.22], [339, 0.38], [341, 0.28], [343, 0.35], [407, 0.69], [429, 0.89], [486, 0.94], [495, 1.03], [514, 1.03], [543, 1.1], [547, 1.09], [552, 1.11], [598, 1.37], [619, 1.51], [620, 1.49], [627, 1.56], [640, 1.53], [643, 1.58], [647, 1.57], [654, 1.59], [656, 1.55], [657, 1.41], [670, 1.55], [671, 1.34], [675, 1.4], [682, 1.47], [682, 1.43], [689, 1.47], [713, 1.33], [723, 1.17], [730, 1.18], [735, 1.15], [736, 1.17], [740, 1.16], [796, 1.09], [884, 1.08]]}, {"at": "q = (1/2, 1/2, −1/4)", "percent_of_zone": 50.0, "modes_as_cm-1_and_gruneisen_parameter": [[159, 0.0], [172, 0.25], [199, 0.04], [211, 0.13], [222, 0.24], [244, 0.19], [267, 0.23], [278, 0.3], [283, 0.26], [312, 0.34], [324, 0.61], [326, 0.55], [341, 0.46], [353, 0.5], [363, 0.46], [375, 0.53], [408, 0.78], [417, 0.96], [424, 0.9], [449, 0.95], [476, 1.01], [487, 1.02], [505, 0.99], [518, 1.07], [599, 1.42], [614, 1.48], [629, 1.55], [634, 1.53], [639, 1.48], [647, 1.47], [655, 1.46], [657, 1.52], [660, 1.52], [664, 1.54], [667, 1.52], [672, 1.52], [676, 1.46], [678, 1.45], [692, 1.36], [694, 1.42], [710, 1.28], [725, 1.25], [732, 1.25], [737, 1.2], [753, 1.12], [800, 1.09], [812, 1.09], [850, 1.07]]}, {"at": "q = (1, 0, −3/4)", "percent_of_zone": 25.0, "modes_as_cm-1_and_gruneisen_parameter": [[167, 0.2], [183, 0.38], [204, 0.51], [205, 0.12], [238, 0.43], [251, 0.15], [254, 0.25], [276, 0.11], [279, 0.06], [292, 0.14], [293, 0.24], [305, 0.38], [340, 0.74], [346, 0.66], [359, 0.9], [367, 0.4], [391, 0.72], [410, 0.63], [440, 0.85], [461, 0.9], [492, 0.97], [500, 1.02], [517, 1.07], [521, 1.07], [612, 1.46], [614, 1.46], [632, 1.44], [641, 1.53], [647, 1.44], [652, 1.6], [655, 1.39], [655, 1.55], [660, 1.5], [663, 1.54], [665, 1.54], [665, 1.48], [669, 1.49], [673, 1.43], [678, 1.53], [686, 1.52], [710, 1.32], [717, 1.33], [749, 1.13], [761, 1.14], [762, 1.11], [767, 1.11], [814, 1.05], [827, 1.04]]}]}, "ground_state": {"method": "r²SCAN", "program": "dft", "energy_above_hull_meV_per_atom": 3, "magnetic_order": "none"}, "notes_on_the_results": {"notes": ["As a check, a set that samples the zone more coarsely (one special wavevector, in a supercell of 32 atoms) gives a mean coefficient of 3.1 × 10⁻⁶/K and a mean Grüneisen parameter of 0.80. In one direction the two sets' coefficients differ by up to 0.7 × 10⁻⁶/K. Both sets were chosen by the learned potentials PET-OMAD and PET-MAD, which give 3.6 and 3.9 × 10⁻⁶/K for the mean coefficient, on structures that the potentials relaxed and DFT didn't.", "At 100 K these wavevectors give a mean coefficient of 0.3 × 10⁻⁶/K, which may be far off and isn't counted as a result, since they stand poorly for the lowest modes.", "In the coarser set of wavevectors, the Grüneisen parameters of the groups of modes differ by up to 0.03, and their mean frequencies by up to 4%.", "Modes with a negative Grüneisen parameter cancel under 1% of what the rest adds to the mean coefficient. In the coarser set that share is 0%.", "In so low a symmetry the expansion's principal directions needn't be the cell's axes. That of the lowest coefficient lies at 0° to a, 90° to b and 47° to c, and that of the highest at 90° to a, 90° to b and 43° to c. At the rate that holds at 300 K, β changes by −0.02° for each 1000 K.", "In DFT the crystal has no imaginary mode at the wavevectors that were calculated for these numbers, near the volume that zero-point motion gives it. It is stable throughout the zone in the learned potentials PET-OMAD, PET-MAD and PET-OMat, on structures that the potentials relaxed and DFT didn't.", "A separate calculation of its harmonic spectrum, by frozen waves, found no imaginary mode at its own wavevectors."]}, "run_times": {"this_property": ["The learned potential PET-OMAD, relaxation, and quasi-harmonic phonons in supercells (16-atom unit cell): 65 s on 16 vCPUs (Intel Xeon).", "The learned potential PET-MAD, relaxation, and quasi-harmonic phonons in supercells (16-atom unit cell): 80 s on 16 vCPUs (Intel Xeon).", "The learned potential PET-OMat, relaxation, and quasi-harmonic phonons in supercells (16-atom unit cell): 65 s on 16 vCPUs (Intel Xeon).", "r²SCAN single point, 84 runs (16 atoms, 135 k-points): 13 to 27 s each on 4 vCPUs (AMD EPYC), summing to 25 min.", "r²SCAN single point, 1216 runs: from 5 s (32 atoms, 32 k-points) to 41 s (64 atoms, 16 k-points) on 16 vCPUs, summing to 5.0 h.", "Together these used 83 vCPU-hours."]}}